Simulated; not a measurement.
{"formula": "Pd2Se", "space_group": "C2/c", "property": "plasma frequency and Fermi velocity", "method": {"name": "r²SCAN", "program": "The DFT code and BoltzTraP2 26.3.1", "known_error": "In our tests on 28 metals, its plasma frequencies missed the measured ones by 13% in the median and were mostly too high, most of all in the magnets Fe and FeSn, at 1.7 and 2.6 times the measured."}, "notes": ["BoltzTraP2 interpolated the bands from 4567 irreducible k-points. The sums over the Fermi surface are at 300 K, without spin–orbit coupling. The plasma frequency is Drude's, unscreened. All electrons are taken to have one mean free path λ, which isn't calculated. Correlations that make electrons heavier are left out."], "values": {"plasma_frequency_eV": 4.64, "rms_fermi_velocity_1e5_m_per_s": 5.01, "resistivity_times_mean_free_path_1e-16_ohm_m2": 12.3, "lowest_plasma_frequency_eV": 4.06, "highest_plasma_frequency_eV": 5.22, "resistivity_times_mean_free_path_along_best_axis_1e-16_ohm_m2": 10.1, "resistivity_times_mean_free_path_along_worst_axis_1e-16_ohm_m2": 14.3}, "structure": {"cell": {"a": 5.865, "b": 9.581, "c": 3.728, "beta": 108.93}, "sites": [["Pd", "8f", 0.1852, 0.11, 0.0913], ["Se", "4e", 0, 0.3345, 0.25]], "relaxed_in": "r²SCAN", "starting_structure": "a calculated one from the Alexandria database"}, "ground_state": {"method": "r²SCAN", "program": "dft", "energy_above_hull_meV_per_atom": 103, "magnetic_order": "none"}, "notes_on_the_results": {"notes": ["The plasma frequency is 5.22 eV at 14° from a, 4.57 at 14° from the normal to the ab plane and 4.06 along b, with a root mean square of 4.64. On their own k-mesh, these sums have 0.54 states per eV and atom at the Fermi level.", "The resistivity times λ is 10.1 × 10⁻¹⁶ Ω m² at 15° from a, 13.3 at 15° from the normal to the ab plane and 14.3 along b, with a harmonic mean of 12.3."]}, "run_times": {"this_property": ["r²SCAN single point with band energies, 9 runs (6 atoms, 432 k-points): from 9 s (bands at 257 k-points) to 20 s (bands at 1,522 k-points) on 16 vCPUs (AMD EPYC), summing to 2.4 min.", "BoltzTraP2, band interpolation and Boltzmann transport, 3 runs (6 atoms, 5 bands): from 6 s (257 irreducible k-points) to 13 s (1,598 irreducible k-points) on 4 vCPUs (Intel Xeon), summing to 26 s.", "BoltzTraP2, band interpolation and Boltzmann transport (6 atoms, 5 bands, 4,567 irreducible k-points): 50 s on 32 vCPUs (AMD EPYC).", "Together these used 67 vCPU-minutes."]}}